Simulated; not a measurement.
{"formula": "AgTa2F12", "space_group": "P-1", "property": "magnetic ordering temperature, exchange couplings and magnons", "method": {"name": "r²SCAN+rVV10 fit to collinear orders' energies, with a classical Monte Carlo", "program": "The DFT code and UppASD 6.0.2", "known_error": "On insulators in our tests, it came within a quarter of the measured ordering temperature for 8 of 17, and was mostly too high."}, "notes": ["These values belong to the calculated collinear order, which may well not be the real one, and another order would have others.", "The couplings are from the energies of collinear orders, with the relaxed crystal held. 14 runs were made, in cells of up to 30 atoms. The k-meshes have 24 to 36 points.", "The Curie–Weiss temperature is much rougher than an ordering temperature, and can have the wrong sign where couplings compete.", "With the same couplings, quantum spins S would have mean-field and Curie–Weiss temperatures (S + 1)/S times as large as these classical ones.", "The values leave out spin–orbit coupling.", "The remaining notes are on the crystal's structure and ground state.", "Without a U, the gap in r²SCAN+rVV10 of a compound with moments on an open d shell can be several times too narrow.", "r²SCAN+rVV10 can choose the wrong magnetic order, or give one to a crystal that really has none."], "caution": "Some of these results are doubtful; see the notes after them.", "structure": {"cell": {"a": 4.975, "b": 5.417, "c": 8.782, "alpha": 76.56, "beta": 88.6, "gamma": 65.63}, "sites": [["Ag", "1a", 0, 0, 0], ["Ta", "2i", 0.2335, 0.5262, 0.7218], ["F", "2i", 0.1669, 0.2461, 0.2743], ["F", "2i", 0.1994, 0.2797, 0.9252], ["F", "2i", 0.1799, 0.2804, 0.6237], ["F", "2i", 0.2893, 0.7417, 0.8662], ["F", "2i", 0.2972, 0.7503, 0.545], ["F", "2i", 0.3525, 0.6907, 0.2242]], "relaxed_in": "r²SCAN+rVV10", "starting_structure": "a measured one from the Crystallography Open Database"}, "values": {"curie_temperature_K": null}, "ground_state": {"method": "r²SCAN+rVV10", "program": "dft", "energy_above_hull_meV_per_atom": 0, "magnetic_order": "ferromagnetic", "kind_of_order_is_decided_in_this_method": false}, "notes_on_the_results": {"notes": ["This fit gave KCuF₃ five times its measured temperature, so with spins on Ag none of the figures below is given as a value.", "They are fitted to E = −Σ J e·e over pairs of unit vectors, so a positive J favours parallel spins. There are 5 couplings, out to 9.2 Å, which take in those of longer bonds. Of the couplings, 2 are too small to tell from none, and taken as none. The fit has no separate term for one bond within that reach. The fit misses the energies by 0.00 meV per spin, where those energies span 0.60 meV per spin. The spins are Ag 1.0 μB, by the orders' net moments.", "The chief couplings in meV, each with the first atom's number of such neighbours: Ag–Ag +0.02 (2 at 4.97 Å), +0.28 (2 at 5.42 Å), +0.01 (2 at 5.64 Å).", "All of one atom's couplings add up to: Ag +0.62 meV.", "In the model this order is stable against every small turn, so no spiral, canting or other order lies lower.", "In a classical Monte Carlo (UppASD) it orders at 0.62 K, against 2.4 K in mean field. Its layers or chains are hardly coupled, or their couplings cancel, and a lone layer or chain of such spins never quite orders. So the Monte Carlo's figure is only an estimate: the temperature at which the order spreads across the finite sample that was simulated, or across one of its layers. Whether and where the real crystal orders would depend on its anisotropy and on quantum fluctuations, which are left out. The Curie–Weiss temperature is +2.4 K.", "Magnons, by UppASD's linear spin-wave theory without anisotropy: their band is 2.4 meV wide, and some spins twist almost freely, at least in one direction, so no stiffness is given for the long waves.", "The remaining notes are on the crystal's structure and ground state.", "Its volume ends 6% smaller than in the measured structure from which it began. The calculation leaves out thermal and zero-point expansion.", "The magnetic order is undecided, since the lowest states are too close to rank with confidence."]}, "run_times": {"this_property": ["r²SCAN+rVV10 single point, 14 runs (30 atoms, spin-polarised): from 18 s (24 k-points) to 59 s (36 k-points) on 16 vCPUs, summing to 7.2 min.", "UppASD, classical Heisenberg Monte Carlo temperature scan with the model's ground state and spin waves (1 spin and 3 couplings per cell, supercells of some thousands of spins): 14 s on 16 vCPUs (Intel Xeon).", "Together these used 2.0 vCPU-hours."]}}